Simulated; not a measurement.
{"formula": "CsNiCoCl6", "space_group": "P312", "property": "magnetic ground state among collinear orders", "method": {"name": "r²SCAN+U+rVV10 (U = 2.4 eV on Ni and 2.3 eV on Co)", "program": "dft", "known_error": "On oxides and halides with a U in our tests, it told rightly whether a magnet has a net moment or is an antiferromagnet in 158 of 184, missed measured ordered moments by 0.3 μB on average, and gave an order to 10 of 11 that really have none. Its competing phases and elements may have used any of our builds. Put on one zero, their energies agreed within 0.13 meV per atom in nine of ten, but about one magnetic run in fifty ended in another state."}, "notes": ["The moments are spins alone, and a site's is that within a sphere whose radius is about 0.4 of its atom's shortest bond.", "In our tests on five chlorides and bromides, the gap in r²SCAN with a U was up to 1.5 eV too narrow."], "caution": "Some of these results are doubtful; see the notes after them.", "structure": {"cell": {"a": 6.04, "c": 7.822}, "sites": [["Cs", "1a", 0, 0, 0], ["Ni", "1d", "1/3", "2/3", 0.5], ["Co", "1f", "2/3", "1/3", 0.5], ["Cl", "6l", 0.3705, 0.0153, 0.6677]], "relaxed_in": "r²SCAN+U+rVV10 (U = 2.4 eV on Ni and 2.3 eV on Co)", "starting_structure": "a calculated one from the Alexandria database"}, "values": {"magnetic_order": "ferromagnetic", "kind_of_order_is_decided_in_this_method": false, "net_moment_μB_per_formula_unit": 2.0, "magnetisation_T": 0.094, "site_moments_μB": {"Ni": 1.67, "Cl": 0.04}, "list_of_orders": [{"order": "parallel spins", "energy_meV_per_magnetic_atom": 0}, {"order": "spins opposed in none of the Ni–Ni pairs at 6.04 Å and all at 7.82 Å", "energy_meV_per_magnetic_atom": 0.0}, {"order": "spins opposed in 2/3 of the Ni–Ni pairs at 6.04 Å and none at 7.82 Å", "energy_meV_per_magnetic_atom": 0.3}, {"order": "spins opposed in 2/3 of the Ni–Ni pairs at 6.04 Å and all at 7.82 Å", "energy_meV_per_magnetic_atom": 0.3}]}, "ground_state": {"method": "r²SCAN+U+rVV10", "program": "dft", "energy_above_hull_meV_per_atom": 93}, "notes_on_the_results": {"notes": ["By their coarse meshes of k-points, the list's energies can be several meV off.", "The lowest orders that were compared lie within 1 meV per magnetic atom of each other, so in this method the crystal would order only below about 10 K, if at all, unless other pairs of spins couple more strongly.", "The magnetic order is undecided, since the lowest states are too close to rank with confidence. One of them has opposed spins and no net moment, and the values are for another.", "This is the lowest state found from ten collinear starts. The list's distances and energies, per Ni, are from rougher runs with fewer k-points, on the structure relaxed from parallel spins. With the full k-points, and relaxed only where that promised a gain, the best other state lies within 0.1 meV per Ni of it. The list leaves out the state without moments, which lies at +2370.", "A run that starts from free atoms' orbitals, with high parallel spins, ends instead in another insulating state with moments of 2.9 μB. That lies 64 meV per atom above the lowest state that a search of the orbitals finds, with both on a starting guess that a learned potential had relaxed and DFT hadn't."]}}